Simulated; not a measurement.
{"formula": "Na2NpCl5", "space_group": "Cmcm", "property": "relaxed structure and formation energy", "method": {"name": "r²SCAN+rVV10", "program": "dft", "known_error": "On compounds of Pa to Cm in our tests, with or without rVV10, it missed over 50 measured formation enthalpies by 0.07 to 0.08 eV per atom and 147 volumes by 2.2% on average."}, "notes": ["A learned potential took the relaxation's first steps, and DFT finished it. No distortion of lower symmetry was looked for, except any that an order of spins or orbitals brings, so the crystal may be unstable against one.", "The values with spin–orbit coupling rest on a further run, with no atom moved and the spins started along c. All the others leave it out. With Pa to Cm we haven't tested the coupling's effect on the formation energy against measurement, and it can differ much between functionals and between programs.", "The hull is built from a list of measured and predicted phases of these elements, in the same method. Most of those were relaxed by a learned potential and then loosely by DFT, which in a few left the potential's cell as it was.", "In our tests the cohesive energies of Th to Cm missed by up to 1 eV per atom.", "A label such as Cl1 counts that element's sites, in the structure's order.", "The formation energy is relative to bcc Na, α-Np and Cl₂ molecules.", "Our list of phases has no other structure of this formula, so none was compared.", "A partly filled 5f shell has several states in r²SCAN, and a calculation can end in one that is up to 0.1 eV per atom above the lowest, with another gap and another ranking of the magnetic orders.", "The moments on neptunium are the spins alone, without the orbital moment, which opposes the spin and is usually as large or larger. The real moments on neptunium, and their order, may be quite different, or they may vanish.", "Neptunium has no stable isotope, so this crystal is radioactive.", "r²SCAN+rVV10 can choose the wrong magnetic order, or give one to a crystal that really has none."], "caution": "Some of these results are doubtful; see the notes after them.", "structure": {"cell": {"a": 5.385, "b": 13.178, "c": 13.746}, "sites": [["Na", "8f", 0, 0.147, 0.0518], ["Np", "4c", 0, 0.8027, 0.25], ["Cl", "4c", 0, 0.2461, 0.25], ["Cl", "8f", 0, 0.0458, 0.621], ["Cl", "8f", 0, 0.3139, 0.581]], "relaxed_in": "r²SCAN+rVV10", "before_relaxation": {"source": "a calculated one from the Alexandria database", "space_group": "Cmcm", "cell": {"a": 5.407, "b": 13.8, "c": 13.952}, "sites": [["Na", "8f", 0, 0.1453, 0.0534], ["Np", "4c", 0, 0.8124, 0.25], ["Cl", "4c", 0, 0.262, 0.25], ["Cl", "8f", 0, 0.0452, 0.6202], ["Cl", "8f", 0, 0.3051, 0.5881]]}}, "values": {"formation_energy_eV_per_atom": -2.232, "energy_above_hull_meV_per_atom": 108, "cohesive_energy_eV_per_atom": 3.95, "band_gap_eV": 1.82, "gap_is_direct": true, "least_direct_gap_eV": 1.82, "density_g_per_cm3": 3.13, "volume_Å3_per_atom": 30.48, "magnetic_order": "ferromagnetic", "kind_of_order_is_decided_in_this_method": false, "net_moment_μB_per_formula_unit": 4.0, "formation_energy_with_spin_orbit_eV_per_atom": -2.203, "band_gap_with_spin_orbit_eV": 1.76, "dimensions_of_bonding": 3, "is_polar": false, "nearest_neighbours_Å": {"Np–Cl": 2.67, "Na–Cl": 2.71}, "neighbours": {"Na": "6 Cl at 2.71 to 3.02 Å [NaCl₆ octahedron, uneven bonds, angles 78 to 104°]", "Np": "6 Cl (2 at 2.67, 2 at 2.78 and 2 at 2.79 Å)", "Cl1": "2 Np at 2.79 Å and 2 Na at 3.02 Å", "Cl2": "1 Np at 2.67 Å and 2 Na at 2.71 and 2.72 Å", "Cl3": "3 Na (2 at 2.77 and 1 at 2.86 Å) and 1 Np at 2.78 Å"}, "lowest_mixture_of_other_formulas": [{"formula": "NaCl", "space_group": "Fm-3m", "share_of_atoms": 0.5, "formation_energy_eV_per_atom": -2.147, "structure_is_from": "the Materials Project"}, {"formula": "NpCl3", "space_group": "P6_3/m", "share_of_atoms": 0.5, "formation_energy_eV_per_atom": -2.533, "structure_is_from": "the Materials Project"}], "energy_above_that_mixture_meV_per_atom": 108}, "notes_on_the_results": {"notes": ["Through its 6 Cl, Na shares edges with 3 Na and 3 Np, and corners with 3 Na (Na–Cl–Na 129 to 153°) and 1 Np. Through its 6 Cl, Np shares edges with 6 Na, and corners with 2 Na and 2 Np (Np–Cl–Np 149°).", "The magnetic order is undecided, since the lowest states are too close to rank with confidence.", "The band gap is direct, at Γ. Both edges of the gap belong to the majority spin. The conduction bands are as low at the zone-boundary point k = (0, 1, 0), to within 0.01 eV. r²SCAN puts the filled 5f levels of neptunium too high and the empty ones too low, so the real gap may be much wider than r²SCAN's, as it was by 1.5 to 2 eV in our tests of three dioxides. Here k is in the reciprocal axes of the conventional cell."]}, "run_times": {"relaxation_and_ground_state": ["The learned potential PET-OMat, first guess at the structure, which DFT may not use (16 atoms): 8 s on 4 vCPUs (AMD EPYC).", "r²SCAN+rVV10 single point, 5 runs (16 atoms, spin-polarised): from 75 s (24 k-points, light settings) to 2.6 min (24 k-points) on 4 vCPUs (Intel Xeon), summing to 8.7 min.", "r²SCAN+rVV10 single point, 9 runs (spin-polarised): from 14 s (16 atoms, 60 k-points, light settings) to 4.7 min (64 atoms, 15 k-points, light settings) on 16 vCPUs, summing to 14 min.", "r²SCAN+rVV10 relaxation (16 atoms, 24 k-points, spin-polarised, 9 steps): 1.8 min on 16 vCPUs (AMD EPYC).", "r²SCAN+rVV10 single point with band energies, 3 runs (16 atoms, spin-polarised): from 30 s (80 k-points, bands at 54 k-points) to 68 s (12 k-points, bands at 13 k-points) on 16 vCPUs, summing to 2.7 min.", "r²SCAN+rVV10+SOC single point with band energies (16 atoms, 12 k-points, bands at 13 k-points): 3.1 min on 16 vCPUs (Intel Xeon).", "Together these used 6.3 vCPU-hours."]}}